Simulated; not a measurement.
{"formula": "ScMgSn", "space_group": "P6_3/mmc", "property": "relaxed structure and formation energy", "method": {"name": "r²SCAN", "program": "dft", "known_error": "On alloys and other crystals with few anions or none in our tests, it missed measured formation enthalpies by 0.05 eV per atom and volumes by 1.5% on average. Its competing phases and elements may have used any of our builds. Put on one zero, their energies agreed within 0.13 meV per atom in nine of ten, but about one magnetic run in fifty ended in another state."}, "notes": ["A learned potential took the relaxation's first steps, and DFT finished it. No distortion of lower symmetry was looked for, except any that an order of spins or orbitals brings, so the crystal may be unstable against one.", "The values with spin–orbit coupling rest on a further run, with no atom moved. All the others leave it out.", "The hull is built from a list of measured and predicted phases of these elements, in the same method. Most of those were relaxed by a learned potential and then loosely by DFT, which in a few left the potential's cell as it was.", "In our tests the cohesive energies of 22 transition metals missed by 0.4 eV per atom on average, and a compound carries its elements' errors in proportion.", "The states at the Fermi level are averaged over about 0.1 eV.", "The formation energy is relative to hcp Sc (ferromagnetic in r²SCAN, unlike the real metal; the moments lower that metal by about 40 meV per Sc atom), hcp Mg and grey Sn.", "r²SCAN puts grey tin, the reference for Sn, about 0.1 eV per atom too far below white tin, the metal (against the real difference in Mehl et al., arXiv:2010.07168). So a metal's formation energy can be about 0.1 eV too high for each Sn atom, as our fit to measured intermetallics also finds, with a wide scatter. That changes its energy above the hull only where elemental Sn is a competing phase."], "caution": "Some of these results are doubtful; see the notes after them.", "values": {"formation_energy_eV_per_atom": -0.47, "energy_above_hull_meV_per_atom": 60, "cohesive_energy_eV_per_atom": 3.47, "band_gap_eV": 0.0, "states_at_fermi_level_per_eV_per_atom": 0.42, "unenhanced_sommerfeld_coefficient_mJ_per_K2_per_mol_of_atoms": 0.98, "density_g_per_cm3": 4.74, "volume_Å3_per_atom": 21.94, "magnetic_order": "none", "formation_energy_with_spin_orbit_eV_per_atom": -0.471, "band_gap_with_spin_orbit_eV": 0.0, "states_at_fermi_level_with_spin_orbit_per_eV_per_atom": 0.41, "dimensions_of_bonding": 3, "is_polar": false, "nearest_neighbours_Å": {"Mg–Sn": 2.79, "Sc–Mg": 3.23}, "neighbours": {"Sc": "6 Mg at 3.23 Å, 6 Sn at 3.23 Å and 2 Sc at 3.25 Å", "Mg": "5 Sn (3 at 2.79 and 2 at 3.25 Å) and 6 Sc at 3.23 Å", "Sn": "5 Mg (3 at 2.79 and 2 at 3.25 Å) and 6 Sc at 3.23 Å"}, "lowest_mixture_of_other_formulas": [{"formula": "Sc5Sn3", "space_group": "P6_3/mcm", "share_of_atoms": 0.444, "formation_energy_eV_per_atom": -0.753, "structure_is_from": "the Materials Project"}, {"formula": "Mg2Sn", "space_group": "Fm-3m", "share_of_atoms": 0.333, "formation_energy_eV_per_atom": -0.26, "structure_is_from": "the Materials Project"}, {"formula": "ScMg2Sn", "space_group": "P4/mmm", "share_of_atoms": 0.222, "formation_energy_eV_per_atom": -0.404, "structure_is_from": "OQMD"}], "energy_above_that_mixture_meV_per_atom": 41}, "structure": {"cell": {"a": 4.839, "c": 6.491}, "sites": [["Sc", "2a", 0, 0, 0], ["Mg", "2c", "1/3", "2/3", 0.25], ["Sn", "2d", "1/3", "2/3", 0.75]], "relaxed_in": "r²SCAN", "before_relaxation": {"source": "a calculated one from the Alexandria database", "space_group": "P6_3/mmc", "cell": {"a": 4.86, "c": 6.502}, "sites": [["Sc", "2a", 0, 0, 0], ["Mg", "2c", "1/3", "2/3", 0.25], ["Sn", "2d", "1/3", "2/3", 0.75]]}}, "notes_on_the_results": {"notes": ["The crystal lies 60 meV per atom above another structure of this formula, one from our own calculations in space group I4/mmm. That structure has a formation energy of −0.531 eV per atom and 22.9 Å³ per atom, and is listed with 6 atoms in its primitive cell. On its own mesh of k-points, that structure's gap is zero in r²SCAN.", "No lower state came from starting with parallel or opposed spins."]}, "run_times": {"relaxation_and_ground_state": ["The learned potential PET-MAD, first guess at the structure, which DFT may not use (6 atoms): 11 s on 4 vCPUs (AMD EPYC).", "r²SCAN single point, 8 runs: from 7 s (6 atoms, 384 k-points, light settings) to 37 s (12 atoms, 192 k-points, spin-polarised, light settings) on 4 vCPUs (Intel Xeon), summing to 2.5 min.", "r²SCAN single point, 3 runs (12 atoms, 192 k-points, spin-polarised, light settings): 6 to 12 s each on 16 vCPUs, summing to 29 s.", "r²SCAN relaxation (6 atoms, 384 k-points, 4 steps): 14 s on 4 vCPUs (Intel Xeon).", "r²SCAN single point with band energies (6 atoms, 384 k-points, bands at 152 k-points): 12 s on 4 vCPUs (Intel Xeon).", "r²SCAN single point with density of states (6 atoms, 180 k-points, 1,440-point k-mesh for the density of states): 10 s on 4 vCPUs (Intel Xeon).", "r²SCAN+SOC single point with density of states (6 atoms, 180 k-points, 1,440-point k-mesh for the density of states): 8 s on 16 vCPUs (AMD EPYC).", "Together these used 23 vCPU-minutes."]}}